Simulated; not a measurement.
{"material": "amorphous Sb₁₂Te₅₄Se₃₄", "family": "selector and phase-change alloys", "design": {"base": "Te", "second": "Sb", "second_percent": 12, "third": "Se", "third_percent": 34, "fourth": null, "fourth_percent": 0}, "nominal_atomic_percent": {"Sb": 12.0, "Se": 34.0, "Te": 54.0}, "method": "One cell of this glass. A learned potential (a NEP) made a melt of about 100 atoms at 1400 K. The DFT code then cooled it on r²SCAN+rVV10's own forces, from 1200 to 300 K at 14 K/ps under 0.3 GPa, at Γ, with large-core PAW datasets, a cutoff of 300 eV, a smearing of 0.15 eV, steps of 10 fs and a loose convergence of the electrons. It then relaxed the atoms and the volume at 0 K, with its usual datasets. One cell's values scatter about the glass's. The load was chosen to bring six trial glasses near their measured densities when a learned potential cooled them. So fast a quench leaves more disorder than a real glass has, and the composition may really crystallise or unmix. The DFT code calculated the cells in r²SCAN+rVV10 at Γ, without spin. A cell counts as relaxed if no force is over 0.15 eV/Å. A learned potential proposes how the ions follow a strain or a field, and directions in which it slides are pinned. That can leave one cell's modulus a fifth too high. The moduli are Voigt's averages, an upper bound. Neighbours are counted within 0.4 Å of the sum of their covalent radii but not across four-membered rings, and their means are over the atoms. The mean bond length averages each kind of bond's median. The formation energy is from the elements' crystals, in the same build and at the same cutoff but on their own k-meshes, with no correction. The electrons' responses are plain r²SCAN's. ε∞ and the Born charges are by perturbation theory, on a shifted 2×2×2 mesh. The spectrum is the DFT code's, of independent electrons on a 2×2×2 mesh, with the empty bands raised by HSE06's shift. Tauc's line is fitted where α is 100,000 to 400,000 per cm. The index is at 1550 nm, from that spectrum alone. The index leaves out the defects' absorption, below the Tauc gap or under 0.25 eV in r²SCAN. From that cut up to the foot of the range of Tauc's fit, or to 0.2 eV above the cut if that is higher, ε₂ is capped by a curve of Tauc's form, (1 − cut/E)², which is scaled to meet the spectrum there, so that ε₂ falls to zero with no step. That shape is a choice. The cut, and the share of ε₂ that the cap keeps, are the whole glass's. A nearly gapless cell's index can be a fifth from the others'. In plain r²SCAN this cell's gap is 0.57 eV at Γ, but 0.40 eV on the spectrum's mesh, so a gap at Γ overstates its band gap.", "check_against_measurements": "None of these values has been checked against measurements.", "atoms_in_the_cell": {"Sb": 12, "Se": 34, "Te": 54}, "density_g_per_cm3": 5.33, "youngs_modulus_gpa": null, "mean_coordination": 2.26, "mean_bond_length_angstrom": 2.683, "formation_energy_ev_per_atom": 0.038, "static_dielectric_constant": 25.501, "refractive_index": 3.794, "tauc_gap_ev": 0.941, "bulk_modulus_gpa": null, "shear_modulus_gpa": null, "electronic_dielectric_constant": 13.746, "hse06_gap_between_levels_at_gamma_ev": 0.872, "failures": [], "structure_relaxed_by_dft": {"cubic_cell_side_angstrom": 15.094, "positions_angstrom": {"Sb": [[9.141, 3.263, 7.63], [4.917, 7.216, 8.008], [12.288, 4.748, 5.055], [0.569, 0.665, 13.93], [4.985, 10.933, 4.542], [8.333, 6.922, 8.515], [13.412, 9.988, 2.068], [11.287, 11.837, 10.578], [1.013, 10.059, 5.081], [6.131, 0.964, 7.612], [3.46, 4.136, 0.357], [1.233, 2.531, 3.917]], "Se": [[7.657, 3.096, 14.328], [9.727, 13.006, 12.345], [6.764, 1.755, 12.685], [4.504, 12.752, 2.175], [13.518, 1.577, 3.262], [14.189, 12.732, 4.152], [2.03, 13.855, 14.987], [2.601, 6.483, 8.933], [8.452, 9.703, 2.555], [10.212, 0.245, 12.05], [1.533, 9.327, 13.831], [9.79, 8.844, 9.553], [12.199, 4.713, 1.563], [9.481, 4.893, 9.62], [13.144, 8.315, 0.091], [6.315, 6.951, 10.153], [12.902, 13.89, 10.311], [0.717, 11.815, 8.679], [4.736, 0.888, 9.82], [10.639, 3.399, 12.555], [6.218, 10.245, 6.948], [14.221, 11.79, 0.308], [12.339, 4.716, 7.631], [4.303, 9.737, 8.228], [5.604, 5.463, 13.742], [10.082, 14.674, 8.209], [10.599, 8.897, 13.36], [4.004, 0.819, 6.07], [9.546, 4.804, 5.564], [9.825, 12.354, 8.45], [6.528, 3.531, 7.394], [3.264, 4.393, 4.172], [12.244, 12.23, 14.109], [0.111, 4.677, 4.909]], "Te": [[14.83, 12.354, 11.152], [14.743, 14.815, 6.652], [13.016, 7.641, 4.926], [14.259, 6.099, 0.713], [10.518, 6.114, 13.126], [10.324, 13.1, 2.701], [3.587, 7.602, 13.896], [5.502, 3.244, 3.858], [14.848, 5.046, 8.104], [3.092, 2.461, 13.145], [13.974, 8.381, 8.24], [6.806, 5.864, 3.977], [14.189, 2.22, 11.226], [2.725, 12.212, 5.69], [4.976, 1.966, 1.411], [12.642, 15.011, 14.169], [9.509, 1.618, 0.366], [12.86, 2.965, 13.585], [4.92, 10.285, 11.782], [13.849, 14.207, 2.059], [10.042, 5.9, 0.754], [12.593, 1.098, 5.587], [6.835, 12.869, 5.339], [3.211, 4.724, 10.703], [0.928, 6.918, 3.317], [2.553, 2.689, 7.02], [10.765, 8.572, 6.271], [4.511, 13.529, 9.121], [4.469, 11.39, 14.317], [6.404, 12.368, 10.743], [4.787, 0.318, 13.71], [6.888, 7.164, 0.049], [0.712, 3.123, 1.168], [8.734, 9.541, 11.809], [8.949, 0.682, 4.452], [8.578, 0.553, 10.047], [6.578, 14.549, 3.093], [1.289, 9.709, 2.235], [7.134, 11.266, 14.992], [2.156, 13.789, 2.506], [1.718, 5.857, 12.699], [7.818, 13.917, 0.448], [14.106, 4.992, 10.772], [5.228, 7.309, 2.277], [9.219, 2.899, 2.816], [11.692, 12.166, 4.825], [13.993, 8.633, 10.994], [0.968, 1.099, 8.647], [2.808, 7.899, 5.301], [9.268, 7.798, 4.027], [10.36, 10.816, 1.025], [1.544, 9.638, 11.32], [13.562, 11.134, 7.738], [1.763, 14.14, 11.785]]}}, "notes_on_the_results": {"why_null": "Values of youngs_modulus_gpa, bulk_modulus_gpa and shear_modulus_gpa that aren't known to be sound are left out."}, "run_times": ["melt and quench on a learned NEP in LAMMPS, and an anneal on PET-MAD-S 1.6, of which only 4 hot melts are used here, 6 runs (100 atoms): 1,033 to 1,471 s each on 4 vCPUs (AMD EPYC).", "r²SCAN+rVV10 dynamics in the DFT code, for one of a quench's four stages, 16 runs (100 atoms): 186 to 323 s each on one H100.", "r²SCAN+rVV10 relaxation, 4 runs (100 atoms): 168 to 361 s each on 8 vCPUs (AMD EPYC).", "r²SCAN optical spectrum and HSE06 levels in the DFT code, 4 runs (100 atoms): 135 to 336 s each on 16 vCPUs (AMD EPYC, Intel Xeon).", "r²SCAN+rVV10 elastic constants in the DFT code, with the ions' moves proposed by the learned potential PET-MAD-S 1.6, 4 runs (100 atoms): 411 to 465 s each on 16 vCPUs (AMD EPYC, Intel Xeon).", "r²SCAN response to a field in the DFT code, 4 runs (100 atoms): 24 to 42 s each on one H100.", "r²SCAN+rVV10 force constants in the DFT code, along moves proposed by the learned potential PET-MAD-S 1.6, 4 runs (100 atoms): 218 to 274 s each on 16 vCPUs (AMD EPYC)."]}